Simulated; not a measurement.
{"reaction": "TeCl(NH2) → TeCl + NH2", "what": "Loss of NH2 from amidochlorotellurium as a radical, in the gas", "ligands": {"NH2": "amido"}, "about": "Each species is calculated as one uncharged molecule in vacuum, in its lowest form found, whatever its form in a real solid, liquid or vapour. Molecules are chosen to fill series, and some have never been made.", "series": ["Loss of NH2 from MCl(NH2) as a radical, in the gas", "Loss of X from TeClX as a radical, in the gas", "Loss of NH2 from Te(NH2)Z as a radical, in the gas"], "method": {"program": "The DFT code, in Gaussian basis sets, with all electrons and scalar relativity (X2C).", "structures": "Shapes, conformers and spins were searched with the learned potential OrbMol-v2. The lowest few of each spin were then relaxed in PBE0-D3(BJ), which also gave the harmonic vibrations. That used x2c-TZVPPall on C and H, and the energies' basis on other atoms.", "energies": "Single points on those structures, each with a search for lower electronic states, in x2c-TZVPPall (quadruple zeta from K on) with added diffuse functions, and with no counterpoise correction. Open shells are unrestricted, and so is a singlet where that lowers it. Each species has the spin that is lowest in ωB97M-V, which is the main method. ωB97M(2) is a double hybrid.", "CCSD(T)": "On restricted Hartree–Fock orbitals, in x2c-TZVPPall, plus MP2's change on going to x2c-QZVPPall with added diffuse functions. Hf to Hg instead have cc-pwCVTZ-PP and cc-pwCVQZ-PP, with core potentials. The valence is correlated, with any shells just under it, and the rest is frozen. It isn't extrapolated to a complete basis.", "thermal_terms": "An ideal gas at 1 bar, of rigid rotors with PBE0-D3(BJ)'s unscaled harmonic vibrations. The entropy of modes under about 100 cm⁻¹ is damped by Grimme's formula. Only one conformer counts, so entropies and free energies of floppy molecules are rough. All the methods share these terms, and the spin–orbit shift.", "charges_and_bond_orders": "Intrinsic charges and spin populations come from the DFT code's own form of intrinsic atomic orbitals, and bond orders are Wiberg–Mayer indices in similar orbitals.", "spin_orbit_coupling": "Its shift is that of self-consistent two-component PBE0, in a triple-zeta basis with spin–orbit core potentials on heavy atoms. A light degenerate radical has its first-order lowering instead, and a free F, Cl or Br atom has its hydride's shift plus that lowering (an atom's from the DFT code's built-in PBE atom)."}, "check_against_measurements": "This reaction counts as unchecked, as the check had too few cases like it. On 36 measured main-group bond enthalpies (nearly all to H, halogens or alkyls, and none of them to Ga or In), ωB97M-V is off by a mean of 10 kJ/mol (3.1%), and passes the marks that were set beforehand.", "check_of_the_search": "Of 139 random reactions that were searched again, with 2.5 times the effort and other random starts, 0 of 263 species and 2 of 32 saddles came out over 4 kJ/mol lower. The largest fall in a barrier was 41 kJ/mol (13%). The reaction enthalpies moved by a mean of 0.1 kJ/mol (0.04%). That leaves out 1 whose repeat hadn't ended.", "doubts": ["TeCl has a degenerate ground state, whose spin–orbit lowering (about 22 kJ/mol to first order) is treated only roughly, and may be missed in part or wholly. Every method shares that error."], "products_less_reactants": {"enthalpy_at_298_K_kJ_per_mol": {"ωB97M-V": 232.1, "PBE0-D3(BJ)": 231.9, "r²SCAN-D4": 222.7, "ωB97M(2)": 240.5, "CCSD(T)": 231.5}, "agreement": "The 5 values agree on its sign. They span 18 kJ/mol, or 8% of ωB97M-V's.", "its_parts_kJ_per_mol": {"ωB97M-V electronic energy": 271.2, "spin–orbit shift": -25.8, "PBE0-D3(BJ) zero-point energy": -18.5, "heating to 298 K": 5.2}, "PBE0-D3(BJ)_entropy_at_298_K_J_per_mol_K": 142, "ωB97M-V_Gibbs_energy_at_1_bar_kJ_per_mol": {"298 K": 190, "500 K": 161, "700 K": 133}, "D3(BJ)_dispersion's_part_of_PBE0's_value_kJ_per_mol": 5.4}, "the_broken_bond_in_PBE0-D3(BJ)": {"ligand": "NH2", "distances_Å": {"Te–N": 1.97}, "bond_order": 1.02, "relaxed_force_constant_N_per_m": 289, "ligand's_intrinsic_charge_e": -0.24, "ligand's_Bader_charge_e": -0.41, "electronic_energy_to_part_the_unrelaxed_fragments_kJ_per_mol": 277, "their_relaxation_afterwards_kJ_per_mol": {"the rest": -2, "the ligand": -5}}, "ceilings_on_the_rate": {"method": "A rough ceiling, as no path was searched: the equilibrium constant, times the rate at which the two products would rejoin if every collision of hard spheres 5 Å across did so, and at most kT/h. A barrier to rejoining, a change of spin or the need to line up makes the real rate lower, perhaps by powers of ten. It's the forward rate alone, in the high-pressure limit, so a small molecule at a reactor's pressure can be far slower, and a surface far faster. The rates aren't checked against measurements, and an error of 10 kJ/mol changes one 8-fold at 300 °C. The methods share their entropies, whose error can be tenfold too, and isn't in the spread.", "200 °C": {"log10_of_the_rate_per_s": {"ωB97M-V": -8.2, "PBE0-D3(BJ)": -8.2, "r²SCAN-D4": -7.2, "ωB97M(2)": -9.1, "CCSD(T)": -8.1}, "spread_across_methods_in_powers_of_ten": 2.0, "in_ωB97M-V": {"set_by": "the products' parting", "ΔH_kJ_per_mol": 232, "log10_of_the_prefactor_of_exp(−ΔH/RT)_per_s": 17.4}}, "300 °C": {"log10_of_the_rate_per_s": {"ωB97M-V": -3.8, "PBE0-D3(BJ)": -3.7, "r²SCAN-D4": -2.9, "ωB97M(2)": -4.5, "CCSD(T)": -3.7}, "spread_across_methods_in_powers_of_ten": 1.6, "in_ωB97M-V": {"set_by": "the products' parting", "ΔH_kJ_per_mol": 232, "log10_of_the_prefactor_of_exp(−ΔH/RT)_per_s": 17.3}}, "400 °C": {"log10_of_the_rate_per_s": {"ωB97M-V": -0.7, "PBE0-D3(BJ)": -0.6, "r²SCAN-D4": 0.1, "ωB97M(2)": -1.3, "CCSD(T)": -0.6}, "spread_across_methods_in_powers_of_ten": 1.4, "in_ωB97M-V": {"set_by": "the products' parting", "ΔH_kJ_per_mol": 231, "log10_of_the_prefactor_of_exp(−ΔH/RT)_per_s": 17.3}}}, "species": [{"species": "TeCl(NH2)", "name": "amidochlorotellurium", "formula": "H2ClNTe", "spin": "singlet", "starts_relaxed": {"by the learned potential": 24, "by DFT, until clearly higher": 3}, "in_PBE0-D3(BJ)": {"bonds_to_the_centre": [{"ligand": "Cl", "count": 1, "distances_Å": {"Te–Cl": 2.362}, "bond_order": 0.8, "relaxed_force_constant_N_per_m": 203, "ligand's_intrinsic_charge_e": -0.37}, {"ligand": "NH2", "count": 1, "distances_Å": {"Te–N": 1.97}, "bond_order": 1.02, "relaxed_force_constant_N_per_m": 289, "ligand's_intrinsic_charge_e": -0.24}], "angles_degrees": {"Cl–Te–N": [102]}, "centre's_charge_e": {"intrinsic": 0.62, "Bader": 0.92}, "dipole_moment_D": 1.96, "highest_filled_level_eV": -6.36, "orbital_gap_eV": 4.38, "zero_point_energy_kJ_per_mol": 71.3, "entropy_at_298_K_J_per_mol_K": 306, "strongest_harmonic_infrared_bands_[cm⁻¹,km/mol]": [[352, 59], [426, 23], [508, 176], [3567, 26], [3679, 45]], "atoms_Å": "Te 0.000 0.000 0.000; Cl -2.102 0.943 -0.522; N 0.177 0.393 1.923; H 0.262 1.370 2.161; H -0.479 -0.081 2.525"}}, {"species": "TeCl", "name": "tellurium monochloride", "formula": "ClTe", "spin": "doublet", "⟨S²⟩_in_ωB97M-V": 0.753, "starts_relaxed": {"by the learned potential": 8, "by DFT, until clearly higher": 1}, "in_PBE0-D3(BJ)": {"bonds_to_the_centre": [{"ligand": "Cl", "count": 1, "distances_Å": {"Te–Cl": 2.31}, "bond_order": 1.04, "relaxed_force_constant_N_per_m": 254, "ligand's_intrinsic_charge_e": -0.27}], "centre's_charge_e": {"intrinsic": 0.27, "Bader": 0.44}, "centre's_intrinsic_spin_population": 0.92, "dipole_moment_D": 1.35, "highest_filled_level_eV": -6.43, "orbital_gap_eV": 2.1, "zero_point_energy_kJ_per_mol": 2.4, "entropy_at_298_K_J_per_mol_K": 253, "strongest_harmonic_infrared_bands_[cm⁻¹,km/mol]": [[394, 27]], "atoms_Å": "Te 0.000 0.000 0.000; Cl -0.025 -2.109 0.943"}}, {"species": "NH2", "name": "aminyl radical", "formula": "H2N", "smiles": "[NH2]", "spin": "doublet", "⟨S²⟩_in_ωB97M-V": 0.753}], "run_times": ["search over shapes, conformers and spins, with the learned potential OrbMol-v2, 3 runs (2 to 5 atoms): 8 to 29 s each on 4 vCPUs (AMD EPYC).", "PBE0-D3(BJ) relaxations and vibrations, in the DFT code, 3 runs (2 to 5 atoms): 11 to 155 s each on 4 vCPUs (AMD EPYC).", "single points in four functionals, with PBE0's charges and bond orders, in the DFT code, 3 runs (2 to 5 atoms): 13 to 69 s each on 4 vCPUs (AMD EPYC).", "PBE0 single points without and with spin–orbit coupling, in the DFT code, 3 runs (2 to 5 atoms): 6 to 13 s each on 4 vCPUs (AMD EPYC).", "CCSD(T) in a triple-zeta basis, and MP2 in a quadruple-zeta one, in the DFT code (5 atoms): 11 s on 8 vCPUs (AMD EPYC).", "CCSD(T) in a triple-zeta basis, and MP2 in a quadruple-zeta one, in the DFT code, 2 runs (2 to 3 atoms): 6 to 16 s each on 4 vCPUs (AMD EPYC).", "PBE0-D3(BJ) single points of the two unrelaxed fragments, in the DFT code (2 atoms): 14 s on 4 vCPUs (AMD EPYC)."]}